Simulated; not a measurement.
{"formula": "BiZn2O2(PO4)", "space_group": "Pnma", "property": "lattice thermal conductivity", "of": {"temperature_K": 600}, "method": {"name": "the phonons' Boltzmann equation with three-phonon, four-phonon and isotope scattering, and wave-like tunnelling between branches, on forces from r²SCAN", "program": "The DFT code, phono3py 4.13 and FourPhonon 1.3, with our own scripts for the force constants", "known_error": "In our tests near 300 K, some in PBEsol, crystals that were too anharmonic for this method or had imaginary modes came out at 0.3 to 4 times the measured value."}, "notes": ["The crystal is taken as perfectly ordered, and any mixing of its elements on one kind of site, as in a solid solution, would usually lower the conductivity, and greatly if their masses differ widely.", "An element's sites are numbered in the order in which the structure lists them.", "Wavevectors q are in the reciprocal axes of the conventional cell.", "The vibrations are calculated without spin–orbit coupling, which can shift them with such heavy atoms.", "The remaining notes are on the crystal's structure and ground state.", "With spin–orbit coupling a gap in r²SCAN is usually too narrow, so it needn't be nearer the real one than the gap without."], "caution": "Some of these results are doubtful; see the notes after them.", "structure": {"cell": {"a": 11.909, "b": 5.282, "c": 7.805}, "sites": [["Bi", "4c", 0.0994, 0.25, 0.0137], ["Zn", "4c", 0.3983, 0.25, 0.1938], ["Zn", "4c", 0.4083, 0.25, 0.7996], ["P", "4c", 0.1984, 0.25, 0.4744], ["O", "4c", 0.2449, 0.25, 0.2907], ["O", "4c", 0.293, 0.25, 0.6062], ["O", "8d", 0.0057, 0.5027, 0.8277], ["O", "8d", 0.1259, 0.0067, 0.494]], "relaxed_in": "r²SCAN", "starting_structure": "a calculated one from the Materials Project"}, "values": {"conductivity_W_per_m_K": null}, "ground_state": {"method": "r²SCAN", "program": "dft", "energy_above_hull_meV_per_atom": 11, "magnetic_order": "none"}, "notes_on_the_results": {"notes": ["The conductivity isn't settled, since at 600 K the calculated widths of its phonons are on average 8.9% of their frequencies, and we trust this perturbation theory only up to 8%. The fitted force constants give no imaginary phonon.", "The solution itself came to 1.63 W/(m K), as a mean over directions. That and the figures below may be far off, and count as no values. In our tests, crystals that were too anharmonic mostly came out at 0.4 to 0.9 times their measured conductivities, but CuI at 4 times. The force constants were fitted to the forces in 36 randomly displaced supercells, with Born charges found by perturbation theory with r²SCAN.", "By direction, the solution came to 1.13 W/(m K) along a, 2.29 along b and 1.48 along c.", "The heat capacity is 3.05 MJ/(m³ K). In displacements as large as classical thermal motion's, the cubic forces are 20% of the harmonic ones. The strongest bonds set that figure, which says little of a loosely held atom. Over all the modes, most of which carry little heat, the phonons' widths are on average 8.9% of their frequencies. Four-phonon collisions make 25% of the scattering of those that carry the heat.", "Half of the heat is carried by phonons below 49 cm⁻¹, and nine tenths below 409, in a spectrum that reaches 1125 and whose widest gap runs from 633 to 924. Half is carried by free paths of over 8.1 nm, in modes that hold 0.65% of the heat capacity. Half is carried by phonons that are faster than 2.4 km/s, and half by those that live longer than 3.4 ps. These medians follow whichever modes still carry the heat, so more scattering can raise them. Those figures are of the mean over directions. In the worst one, half of the heat is carried by modes that hold 0.11% of the heat capacity, and the carriers' velocities have a median component that way of 2.0 km/s, and their lifetimes a median of 6.3 ps. In the best, those are 1.7%, 2.1 km/s and 0.84 ps.", "By frequency, in steps of 100 cm⁻¹ from zero, the shares of the heat are 72, 11, 3, 4, 4 and 3%, with 4% above 600. By branch, counted from the lowest at each wavevector, the first 6 carry 12, 26, 8, 16, 6 and 1%, and the other 114 together 33%.", "These are the 8 modes with the largest shares of the heat on this mesh of 105 wavevectors, each with its number of equivalent wavevectors, its frequency, speed and lifetime, and their joint share: branch 4 at q = (0, 0, 1/5), ×2, 47 cm⁻¹, 5.2 km/s, 7.8 ps, 6.2%; branch 4 at q = (1/3, 0, 0), ×2, 42 cm⁻¹, 4.0 km/s, 8.7 ps, 5.1%; branch 2 at q = (0, 0, 1/5), ×2, 24 cm⁻¹, 2.7 km/s, 23 ps, 5.0%; branch 2 at q = (1/3, 0, 1/5), ×4, 33 cm⁻¹, 2.3 km/s, 12 ps, 3.8%; branch 2 at q = (1/3, 0, 0), ×2, 26 cm⁻¹, 2.8 km/s, 12 ps, 3.2%; branch 2 at q = (0, 1/7, 1/5), ×4, 40 cm⁻¹, 3.0 km/s, 6.4 ps, 3.1%; branch 5 at q = (1/3, 0, 1/5), ×4, 60 cm⁻¹, 3.5 km/s, 4.1 ps, 2.9%; branch 2 at q = (1/3, 1/7, 1/5), ×8, 46 cm⁻¹, 2.5 km/s, 4.5 ps, 2.8%. The modes nearest Γ also stand for the longer waves that the mesh misses, so their shares, and those of the lowest frequencies, depend on the mesh. The four-phonon rates are sampled at random, so the lifetime and share of a mode that is scattered mostly that way can be far off.", "It would be 24% higher without four-phonon scattering, 1% higher with one isotope of each element, and the same by relaxation times, which treat every collision as resisting the flow. Tunnelling between modes gives 43% of it, or 0.71 W/(m K), which is left out of the shares of the heat above. Our own correction for the longest sound waves, which phono3py's mesh samples poorly, gives 10% of the conductivity. In grains of 100 nm, whose walls scatter every phonon, it is 1.51 W/(m K), or 93% as much. Of the heat in those grains, tunnelling aside, half is carried below 52 cm⁻¹ and nine tenths below 441, and the lowest three branches carry 42%. With the bulk crystal's tunnelling, the conductivity within such a grain is 1.00 W/(m K) along a, 2.22 along b and 1.30 along c. Tunnelling isn't calculated again for the mean values without four-phonon scattering, with one isotope of each element and in grains, but is held at 0.71 W/(m K).", "By the fitted force constants, the lowest optical mode at Γ is 39 cm⁻¹, moving the atoms mostly along b, with 80% of its kinetic energy on Bi and 13% on Zn; and the lowest mode of the waves that double the cell, at q = (1/2, 0, 0), is 26 cm⁻¹, moving the atoms mostly along b, with 55% of its kinetic energy on Bi, 23% on Zn (12% on Zn2 and 11% on Zn1) and 17% on O. Under 40 cm⁻¹ the fit can be off by tens of cm⁻¹, and can hide a weak instability.", "At 600 K its phonons are strongly damped. Heat then also shifts their frequencies, which is left out, and can change the value by a third or more.", "A separate calculation of its harmonic spectrum, by frozen waves, found no imaginary mode at its own wavevectors.", "The remaining notes are on the crystal's structure and ground state.", "The ground state's band edges weren't searched for again with spin–orbit coupling, so its gap with that may be too wide.", "Without spin–orbit coupling, a wide gap in r²SCAN of an oxide of Bi is typically within about 10% of the measured edge of absorption."]}, "run_times": {"this_property": ["Drawing of randomly displaced supercells: 4 s on 4 vCPUs (AMD EPYC).", "r²SCAN single point, 40 runs: from 14 s (120 atoms, 2 k-points) to 90 s (200 atoms, 6 k-points) on 16 vCPUs (AMD EPYC), summing to 21 min.", "r²SCAN DFPT permittivity and Born charges with their ground state (40 atoms, 24 k-points, further k-points of its own for the field's response): 59 s on 16 vCPUs (AMD EPYC).", "phono3py and FourPhonon, phonon Boltzmann transport with three-phonon scattering and randomly sampled four-phonon processes, after a fit of force constants to given forces (40 atoms, 105 three-phonon q-points): 6.3 min on 16 vCPUs (Intel Xeon).", "Together these used 7.6 vCPU-hours."]}}